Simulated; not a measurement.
{"formula": "Gd2Tl", "space_group": "P6_3/mmc", "property": "relaxed structure and formation energy", "method": {"name": "r²SCAN", "program": "our DFT code", "known_error": "On alloys and other crystals with few anions or none in our tests, it missed measured formation enthalpies by 0.05 eV per atom and volumes by 1.5% on average. Its competing phases and elements may have used one too. Put on one zero, their energies agreed within 0.13 meV per atom in nine of ten, but about one magnetic run in fifty ended in another state."}, "notes": ["A learned potential took the relaxation's first steps, and DFT finished it. No distortion of lower symmetry was looked for, except any that an order of spins or orbitals brings, so the crystal may be unstable against one.", "The values with spin–orbit coupling rest on a further run, with no atom moved and the spins started along c. All the others leave it out. In our tests on six compounds, our DFT code and VASP differed by 0.01 eV per atom on average in the coupling's effect on the formation energy.", "The hull is built from a list of measured and predicted phases of these elements, in the same method. Most of those were relaxed by a learned potential and then loosely by DFT, which in a few left the potential's cell as it was.", "Without spin–orbit coupling, which lowers free atoms of Tl, Pb, Bi and Po, the cohesive energy is too high.", "The states at the Fermi level are averaged over about 0.1 eV.", "A label such as Gd1 counts that element's sites, in the structure's order.", "The formation energy is relative to ferromagnetic hcp Gd and hcp Tl.", "Our list of phases has no other structure of this formula, so none was compared.", "r²SCAN can choose the wrong magnetic order in a metal."], "caution": "Some of these results are doubtful; see the notes after them.", "values": {"formation_energy_eV_per_atom": -0.393, "energy_above_hull_meV_per_atom": 0, "cohesive_energy_eV_per_atom": 3.77, "band_gap_eV": 0.0, "states_at_fermi_level_per_eV_per_atom": 0.8, "unenhanced_sommerfeld_coefficient_mJ_per_K2_per_mol_of_atoms": 1.88, "density_g_per_cm3": 9.89, "volume_Å3_per_atom": 29.05, "magnetic_order": "antiferromagnetic", "kind_of_order_is_decided_in_this_method": true, "net_moment_μB_per_formula_unit": 0.0, "formation_energy_with_spin_orbit_eV_per_atom": -0.433, "band_gap_with_spin_orbit_eV": 0.0, "states_at_fermi_level_with_spin_orbit_per_eV_per_atom": 0.84, "dimensions_of_bonding": 3, "is_polar": false, "nearest_neighbours_Å": {"Gd–Tl": 3.15, "Gd–Gd": 3.38}, "neighbours": {"Gd1": "8 Gd (2 at 3.38 and 6 at 3.58 Å) and 6 Tl at 3.58 Å", "Gd2": "5 Tl (3 at 3.15 and 2 at 3.38 Å) and 6 Gd at 3.58 Å", "Tl": "11 Gd (3 at 3.15, 2 at 3.38 and 6 at 3.58 Å)"}, "lowest_mixture_of_other_formulas": [{"formula": "Gd3Tl2", "space_group": "I4/mcm", "share_of_atoms": 0.556, "formation_energy_eV_per_atom": -0.432, "structure_is_by_analogy": true}, {"formula": "Gd3Tl", "space_group": "Pm-3m", "share_of_atoms": 0.444, "formation_energy_eV_per_atom": -0.298, "structure_is_by_analogy": true}], "energy_above_that_mixture_meV_per_atom": -21}, "measured": ["Measured at an unlisted temperature: a = 5.399 Å and c = 6.735 Å (Colloques Internationaux du Centre National de la Recherche Scientifique 180, 135, 1970; COD 1522647). The relaxed volume is 2.5% larger.", "Measured: volume 28.34 Å³/atom (diffraction)."], "structure": {"cell": {"a": 5.457, "c": 6.757}, "sites": [["Gd", "2a", 0, 0, 0], ["Gd", "2c", "1/3", "2/3", 0.25], ["Tl", "2d", "1/3", "2/3", 0.75]], "relaxed_in": "r²SCAN", "before_relaxation": {"source": "a measured one from the Crystallography Open Database", "space_group": "P6_3/mmc", "cell": {"a": 5.399, "c": 6.735}, "sites": [["Gd", "2a", 0, 0, 0], ["Gd", "2c", "1/3", "2/3", 0.25], ["Tl", "2d", "1/3", "2/3", 0.75]]}}, "notes_on_the_results": {"notes": ["The relaxed crystal is itself among the listed phases, one from the Materials Project, and the Materials Project or the COD lists a sample in its space group.", "In its magnetic order, a distortion strains the crystal by up to 1.0% and shifts atoms by up to 0.04 Å, which is averaged out in the structure that is given."]}, "run_times": {"relaxation_and_ground_state": ["Our DFT code, r²SCAN single point, 9 runs (6 atoms, spin-polarised): from 11 s (384 k-points, light settings) to 42 s (648 k-points) on 4 vCPUs (AMD EPYC), summing to 3.1 min.", "Our DFT code, r²SCAN single point, 7 runs (spin-polarised): from 12 s (12 atoms, 192 k-points, light settings) to 48 s (12 atoms, 400 k-points) on 16 vCPUs (AMD EPYC), summing to 3.0 min.", "Our DFT code, r²SCAN relaxation, 3 runs (spin-polarised): from 9 s (6 atoms, 294 k-points, 5 steps) to 32 s (12 atoms, 120 k-points, 6 steps) on 16 vCPUs (AMD EPYC), summing to 60 s.", "Our DFT code, r²SCAN single point with band energies (12 atoms, 400 k-points, bands at 138 k-points, spin-polarised): 65 s on 16 vCPUs (AMD EPYC).", "Our DFT code, r²SCAN single point with density of states (12 atoms, 64 k-points, 512-point k-mesh for the density of states, spin-polarised): 28 s on 16 vCPUs (AMD EPYC).", "Our DFT code, r²SCAN+SOC single point with density of states (12 atoms, 64 k-points, 512-point k-mesh for the density of states): 10 min on 16 vCPUs (AMD EPYC).", "Together these used 4.4 vCPU-hours."]}}